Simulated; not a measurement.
{"formula": "La5Ag4", "space_group": "C2/m", "property": "magnetic ground state among collinear orders", "method": {"name": "r²SCAN", "program": "dft", "known_error": "On metals with no moment on V to Ni or in an f shell in our tests, it told rightly whether a magnet has a net moment or is an antiferromagnet in 4 of 7, gave moments to 7 of 18 that have no magnetic order, and made weak magnets' moments several times too large. Its competing phases and elements may have used any of our builds. Put on one zero, their energies agreed within 0.13 meV per atom in nine of ten, but about one magnetic run in fifty ended in another state."}, "notes": ["The moments are spins alone, and a site's is that within a sphere whose radius is about 0.4 of its atom's shortest bond.", "A label such as La2 counts that element's sites, in the structure's order.", "r²SCAN can give a metal moments that are too large, or that the real one lacks, and can choose the wrong order."], "caution": "Some of these results are doubtful; see the notes after them.", "structure": {"cell": {"a": 12.301, "b": 4.077, "c": 11.532, "beta": 109.39}, "sites": [["La", "2a", 0, 0, 0], ["La", "4i", 0.1147, 0, 0.3914], ["La", "4i", 0.239, 0, 0.829], ["Ag", "4i", 0.3939, 0, 0.3943], ["Ag", "4i", 0.4667, 0, 0.1824]], "relaxed_in": "r²SCAN", "starting_structure": "a calculated one from the Alexandria database"}, "values": {"magnetic_order": "antiferromagnetic", "kind_of_order_is_decided_in_this_method": true, "net_moment_μB_per_formula_unit": 0.0, "site_moments_μB": {"La2": [0.11, -0.11], "La3": [0.17, -0.17]}, "list_of_orders": [{"order": "the ground state's order (spins opposed in none of the La2–La3 pairs at 4.23 Å, all of the La3–La3 pairs at 4.44 Å, all at 6.32 Å and all of the La2–La3 pairs at 6.97 Å)", "energy_meV_per_magnetic_atom": -13.0}, {"order": "spins opposed in all of the La3–La3 pairs at 4.44 Å and all at 6.32 Å", "energy_meV_per_magnetic_atom": -9.4}, {"order": "spins opposed in all of the La2–La3 pairs at 4.23 Å, none of the La3–La3 pairs at 4.44 Å, all at 6.32 Å and all of the La2–La3 pairs at 6.97 Å", "energy_meV_per_magnetic_atom": -7.3}, {"order": "parallel spins", "energy_meV_per_magnetic_atom": 0}]}, "ground_state": {"method": "r²SCAN", "program": "dft", "energy_above_hull_meV_per_atom": 41}, "notes_on_the_results": {"notes": ["By their coarse meshes of k-points, the list's energies can be several meV off.", "Spins are parallel out to 4.35 Å, and opposed in all of the La3–La3 pairs at 4.37 Å and in none of the La2–La3 pairs at 4.76 Å.", "This is the lowest state found from 13 collinear starts. The list's distances and energies, per magnetic atom, are from rougher runs with fewer k-points, on the structure relaxed from parallel spins. With the two compared states relaxed and with the full k-points, this state lies 14.4 meV per magnetic atom below parallel spins. The list leaves out further states, from −1.2 up. The atoms that count as magnetic here are 4/5 of the La."]}}